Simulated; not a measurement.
{"formula": "Zn2TeSe", "space_group": "R3m", "property": "point defect", "of": {"defect": "Te on Se's site"}, "method": {"name": "r²SCAN+rVV10 supercell at one k-point, searched from several starting structures in PBEsol, corrected for its size, and set against HSE06's band edges", "program": "VASP 6.6.1, with our DFT code for the band edges and the permittivity, and pydefect 0.10.1 for the correction", "known_error": "This sort of defect wasn't checked systematically, but donors' levels deeper than 0.1 eV were 0.4 eV from measured ones on average, and anion vacancies' 0.6 eV; formation energies were 0.5 eV off for Schottky and Frenkel pairs, nearly all in halides, and a like calculation of neutral oxygen vacancies was 0.8 eV off."}, "notes": ["Charges from +2 to −2 were calculated, in a supercell of 48 atoms whose images lie 11.0 Å apart. There, at one mean-value k-point, away from Γ, VASP relaxed 15 defect structures with PBEsol, and then, with r²SCAN+rVV10, the best at each charge that the defect held. A relaxation stops, often at its first step in the second functional, once it is predicted to gain under 4 meV more in the first or 8 meV in the second, and that gain is counted. One that runs out of steps may have up to 50 meV left. The size correction (after Kumagai and Oba) uses a static permittivity of 10.0 to 10.2 by axis.", "An electron that might trap itself beside it wasn't sought. Only the nearest neighbours are listed, so longer bonds may be left out.", "The remaining notes are on the crystal's structure and ground state.", "Without spin–orbit coupling, a narrow gap in r²SCAN+rVV10 of a compound of Sb, Te, Hg or Tl can be too wide as well as too narrow.", "With spin–orbit coupling a gap in r²SCAN+rVV10 is usually too narrow, so it needn't be nearer the real one than the gap without."], "caution": "Some of these results are doubtful; see the notes after them.", "values": {"host_band_gap_eV": 1.55, "stable_charges": [0], "transition_levels": [], "formation_energy_with_fermi_level_at_valence_band_top_eV": {"0": -0.18}, "formation_energy_with_fermi_level_in_mid_gap_eV": -0.18, "growth_for_these_energies": {"favours_the_defect": "most", "chemical_potentials_from_elements_at_0_K_eV": {"Te": 0.0, "Se": -0.59}, "in_equilibrium_with": ["the phases into which the crystal would decompose, in its place", "solid ZnSe from the Materials Project", "solid ZnTe from the Materials Project"]}}, "structure": {"cell": {"a": 4.151, "c": 20.311}, "sites": [["Zn", "3a", 0, 0, 0], ["Zn", "3a", 0, 0, 0.4894], ["Te", "3a", 0, 0, 0.6189], ["Se", "3a", 0, 0, 0.1201]], "relaxed_in": "r²SCAN+rVV10", "starting_structure": "a calculated one from the Materials Project"}, "ground_state": {"method": "r²SCAN+rVV10", "program": "our DFT code", "energy_above_hull_meV_per_atom": 31, "magnetic_order": "none"}, "notes_on_the_results": {"notes": ["Its formation energy is below zero at every Fermi level, so either the crystal takes up this defect in bulk, or a competing phase that would limit it isn't listed.", "Aligned by the mean electrostatic potential, HSE06's valence-band top lies 0.26 eV below r²SCAN+rVV10's, and its conduction-band bottom 0.26 eV above r²SCAN+rVV10's, whose gap is 1.02 eV with the supercell's settings. These values leave out spin–orbit coupling, which narrows the ground state's gap by 0.26 eV. Unless it is said below, a deep level stays put while those edges move, so its depth changes by that edge's shift.", "The defect is neutral at every Fermi level, with no level in the gap.", "At a charge of 0, it has 4 Zn at 2.59 to 2.64 Å, where Se had 4 Zn at 2.44 to 2.51 Å.", "These energies put the crystal 31 meV per atom above its competing phases of other formulas, so it is taken as level with them, which narrows the chemical potentials' range or fixes them.", "The remaining notes are on the crystal's structure and ground state.", "Another structure of this formula, one from Alexandria in space group I-42d, lies 17 meV per atom below the crystal."]}, "run_times": {"this_property": ["Our DFT code, r²SCAN single point, 2 runs (4 atoms): 4 s (108 k-points) and 7 s (392 k-points) on 4 vCPUs.", "Our DFT code, r²SCAN single point with band energies, 3 runs (4 atoms): from 5 s (108 k-points, bands at 68 k-points) to 9 s (108 k-points, bands at 3 k-points) on 4 vCPUs, summing to 19 s.", "Our DFT code, HSE06 single point (4 atoms, 196 k-points): 26 s on 16 vCPUs (Intel Xeon).", "Our DFT code, r²SCAN DFPT Γ-point phonons, permittivity and Born charges with their ground state (4 atoms, 256 k-points, 864-point k-mesh for the density and further k-points of its own for the field's response): 2.5 min on 4 vCPUs (Intel Xeon Platinum 8488C).", "pydefect, finite-size charge corrections, 12 runs: 2 to 3 s each on 4 vCPUs (AMD EPYC), summing to 28 s.", "Its runs, timed or not, include those on the perfect crystal, and any on an element, but not those behind its hull of competing phases."]}}